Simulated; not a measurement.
{"formula": "Mg8Ga", "space_group": "I4/mmm", "property": "surface energy and work function", "of": {"face": "(1 0 0)", "terminations": ["Mg2Ga, with 2 Mg at 1.52 Å beneath it as cut", "2 Mg, with Mg at 0.10 Å beneath it as cut"]}, "method": {"name": "r²SCAN on a slab", "program": "dft", "known_error": "In our r²SCAN tests, work functions were 0.2 eV too low on average and up to 0.7 (37 faces of 16 crystals), and five elements' mean surface energies within 21% of measurement; compounds' are untested."}, "notes": ["The surface stress is rough: in our test on one face of a metal, it went from 0.8 to 1.9 N/m with the mesh and the thickness.", "The cut breaks 31.4 Mg–Mg (3.03 to 3.23 Å) and 12.1 Mg–Ga (3.07 Å) bonds per nm², for the two new faces together.", "The slab's two sides differ, so its energy and stress are their means, and any pair of numbers is in the order of the terminations.", "The slab is bare and stoichiometric. A learned potential (PET-OMat) chose its cut and starting positions, from which r²SCAN relaxed it, with its middle held. A reconstruction may have been missed, and no other thickness was tried."], "caution": "Some of these results are doubtful; see the notes after them.", "structure": {"cell": {"a": 9.378, "c": 4.41}, "sites": [["Mg", "8h", 0.3384, 0.3384, 0], ["Mg", "8i", 0.3279, 0, 0], ["Ga", "2a", 0, 0, 0]], "relaxed_in": "r²SCAN", "starting_structure": "a calculated one from the Alexandria database", "slab": {"atoms": 27, "thickness_A": 14.1, "surface_cell": {"a": 4.41, "b": 9.38, "gamma": 90.0}}}, "values": {"mean_surface_energy_J_per_m2": 0.79, "work_function_eV": [3.75, 3.64], "mean_tensile_surface_stress_averaged_over_directions_N_per_m": 0.8, "outer_atoms_move_out_from_slab_middle_A": [{"Mg": 0.06, "Ga": -0.28}, {"Mg": 0.01}]}, "ground_state": {"method": "r²SCAN", "program": "dft", "energy_above_hull_meV_per_atom": 35, "magnetic_order": "none"}, "notes_on_the_results": {"notes": ["The final run, on a finer mesh than the relaxation's, leaves forces of up to 0.08 eV/Å, so the moves are rough.", "Another cut of this face gives 0.75 J/m²."]}, "run_times": {"this_property": ["The learned potential PET-OMat, first guess at the structure, which DFT may not use (9 atoms): 8 s on 4 vCPUs (Intel Xeon).", "The learned potential PET-OMat, screening and relaxations of candidate slabs, 3 runs (at most 112 atoms): from 38 s (1 face) to 2.6 min (12 faces) on 16 vCPUs (Intel Xeon), summing to 4.0 min.", "r²SCAN relaxation in a fixed cell, 5 runs (cell with vacuum, 4 steps): from 14 s (18 atoms, 81 k-points) to 32 s (54 atoms, 20 k-points) on 16 vCPUs, summing to 2.1 min.", "r²SCAN single point, 6 runs: from 20 s (45 atoms, 36 k-points, cell with vacuum) to 46 s (54 atoms, 42 k-points, cell with vacuum) on 16 vCPUs, summing to 3.2 min.", "r²SCAN single point, 3 runs (9 atoms): from 86 s (936 k-points) to 3.4 min (1,040 k-points) on 4 vCPUs (Intel Xeon), summing to 7.2 min.", "Together these used 2.9 vCPU-hours.", "These runs were for 5 cuts of its faces together."]}}